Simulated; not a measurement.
{"series": "The ions of Rh(EtCp)L (L neutral), in the gas", "what_changes": "the ligand L", "about": "These values are gathered from the members' own records, and the series may have further members that aren't given here. A pair of members is compared in the methods that have both. The methods disagree on it if two put it in opposite orders, each by more than any stated margin, and it's otherwise too close to tell if one is within that margin. Signs are counted likewise. A percentage is null where the mean size is within the margin. Agreement between methods doesn't show that they're right.", "quantities": [{"quantity": "the vertical ionisation energy, in eV", "methods_and_checks": ["Single points in PySCF, in a triple-zeta basis with diffuse functions (quadruple zeta for CCSD(T)), on ωB97X-D3(BJ) structures, with a shared spin–orbit shift and, unless the value is vertical, zero-point energy. A member may never have been made. The check that follows covers only the members that are marked as within it. On 24 measured vertical ionisation energies of transition metals' compounds (d⁰ and d¹⁰ halides and oxides, metallocenes and two carbonyls), ωB97M-V is off by a mean of 0.22 eV (2.3%), which passes the limit of 5% that was set beforehand, as do its trends."], "members": [{"member": "Rh(EtCp)(cod) (L = cod, 1,5-cyclooctadiene)", "ωB97M-V": 6.88, "PBE0-D3(BJ)": 6.75, "r²SCAN-D4": 6.7, "B2GP-PLYP-D3(BJ)": 6.87}, {"member": "Rh(EtCp)(C2H4) (L = C2H4, ethylene)", "ωB97M-V": 6.8, "PBE0-D3(BJ)": 6.69, "r²SCAN-D4": 6.63, "B2GP-PLYP-D3(BJ)": 6.83}, {"member": "Rh(EtCp)(CO) (L = CO, carbonyl)", "note": "The triplet of Rh(EtCp)(CO) lies too close to its singlet to be sure of its spin.", "ωB97M-V": 6.78, "PBE0-D3(BJ)": 6.71, "r²SCAN-D4": 6.68, "B2GP-PLYP-D3(BJ)": 6.85}], "agreement": {"margin": 0.05, "all methods": {"on_each_member's_sign": {"agree": 3, "disagree": 0}, "on_each_pair's_order": {"agree": 0, "disagree": 0, "too_close_to_tell": 3}}, "PBE0-D3(BJ) against ωB97M-V": {"on_each_member's_sign": {"agree": 3, "disagree": 0}, "on_each_pair's_order": {"agree": 1, "disagree": 0, "too_close_to_tell": 2}, "mean_difference": -0.103, "mean_absolute_difference_as_percent_of_the_mean_size": 1.5, "mean_absolute_difference_in_changes_between_members_as_percent_of_their_mean_size": 60.0}, "r²SCAN-D4 against ωB97M-V": {"on_each_member's_sign": {"agree": 3, "disagree": 0}, "on_each_pair's_order": {"agree": 1, "disagree": 0, "too_close_to_tell": 2}, "mean_difference": -0.15, "mean_absolute_difference_as_percent_of_the_mean_size": 2.2, "mean_absolute_difference_in_changes_between_members_as_percent_of_their_mean_size": 80.0}, "B2GP-PLYP-D3(BJ) against ωB97M-V": {"on_each_member's_sign": {"agree": 3, "disagree": 0}, "on_each_pair's_order": {"agree": 0, "disagree": 0, "too_close_to_tell": 3}, "mean_difference": 0.03, "mean_absolute_difference_as_percent_of_the_mean_size": 0.5, "mean_absolute_difference_in_changes_between_members_as_percent_of_their_mean_size": 80.0}}}, {"quantity": "the adiabatic ionisation energy, in eV", "methods_and_checks": ["Single points in PySCF, in a triple-zeta basis with diffuse functions (quadruple zeta for CCSD(T)), on ωB97X-D3(BJ) structures, with a shared spin–orbit shift and, unless the value is vertical, zero-point energy. A member may never have been made. Each ion has the lowest form that any start reached. Other isomers weren't searched for, and may lie lower. The check that follows covers only the members that are marked as within it. On 23 measured adiabatic ionisation energies of transition metals' compounds (small oxides, carbonyls, Cp compounds and three monofluorides), ωB97M-V is off by a mean of 0.22 eV (2.9%), which passes the limit of 5% that was set beforehand, as do its trends."], "members": [{"member": "Rh(EtCp)(cod) (L = cod, 1,5-cyclooctadiene)", "ωB97M-V": 6.37, "PBE0-D3(BJ)": 6.35, "r²SCAN-D4": 6.35, "B2GP-PLYP-D3(BJ)": 6.59}, {"member": "Rh(EtCp)(C2H4) (L = C2H4, ethylene)", "ωB97M-V": 6.43, "PBE0-D3(BJ)": 6.4, "r²SCAN-D4": 6.39, "B2GP-PLYP-D3(BJ)": 6.53}, {"member": "Rh(EtCp)(CO) (L = CO, carbonyl)", "note": "The triplet of Rh(EtCp)(CO) lies too close to its singlet to be sure of its spin.", "ωB97M-V": 6.54, "PBE0-D3(BJ)": 6.55, "r²SCAN-D4": 6.59, "B2GP-PLYP-D3(BJ)": 6.71}], "agreement": {"margin": 0.05, "all methods": {"on_each_member's_sign": {"agree": 3, "disagree": 0}, "on_each_pair's_order": {"agree": 2, "disagree": 1}}, "PBE0-D3(BJ) against ωB97M-V": {"on_each_member's_sign": {"agree": 3, "disagree": 0}, "on_each_pair's_order": {"agree": 2, "disagree": 0, "too_close_to_tell": 1}, "mean_difference": -0.0133, "mean_absolute_difference_as_percent_of_the_mean_size": 0.3, "mean_absolute_difference_in_changes_between_members_as_percent_of_their_mean_size": 23.5}, "r²SCAN-D4 against ωB97M-V": {"on_each_member's_sign": {"agree": 3, "disagree": 0}, "on_each_pair's_order": {"agree": 2, "disagree": 0, "too_close_to_tell": 1}, "mean_difference": -0.00333, "mean_absolute_difference_as_percent_of_the_mean_size": 0.6, "mean_absolute_difference_in_changes_between_members_as_percent_of_their_mean_size": 52.9}, "B2GP-PLYP-D3(BJ) against ωB97M-V": {"on_each_member's_sign": {"agree": 3, "disagree": 0}, "on_each_pair's_order": {"agree": 2, "disagree": 1}, "mean_difference": 0.163, "mean_absolute_difference_as_percent_of_the_mean_size": 2.5, "mean_absolute_difference_in_changes_between_members_as_percent_of_their_mean_size": 70.6}}}, {"quantity": "the adiabatic electron affinity, in eV", "methods_and_checks": ["Single points in PySCF, in a triple-zeta basis with diffuse functions (quadruple zeta for CCSD(T)), on ωB97X-D3(BJ) structures, with a shared spin–orbit shift and, unless the value is vertical, zero-point energy. A member may never have been made. Each ion has the lowest form that any start reached. Other isomers weren't searched for, and may lie lower. The check that follows covers only the members that are marked as within it. On 36 measured adiabatic electron affinities of transition metals' compounds (mostly oxides and carbonyls, with only two halides), ωB97M-V is off by a mean of 0.20 eV (9.8%), which passes the limit of 12% that was set beforehand, as do its trends."], "members": [{"member": "Rh(EtCp)(cod) (L = cod, 1,5-cyclooctadiene)", "note": "In ωB97M-V the anion lies above the neutral and a free electron, so it's at best metastable.", "ωB97M-V": -0.29, "PBE0-D3(BJ)": -0.31, "r²SCAN-D4": -0.17, "B2GP-PLYP-D3(BJ)": -0.4}, {"member": "Rh(EtCp)(C2H4) (L = C2H4, ethylene)", "ωB97M-V": 1.0, "PBE0-D3(BJ)": 0.96, "r²SCAN-D4": 1.0, "B2GP-PLYP-D3(BJ)": 0.87}, {"member": "Rh(EtCp)(CO) (L = CO, carbonyl)", "note": "The triplet of Rh(EtCp)(CO) lies too close to its singlet to be sure of its spin.", "ωB97M-V": 1.39, "PBE0-D3(BJ)": 1.45, "r²SCAN-D4": 1.58, "B2GP-PLYP-D3(BJ)": 1.55}], "agreement": {"margin": 0.05, "all methods": {"on_each_member's_sign": {"agree": 3, "disagree": 0}, "on_each_pair's_order": {"agree": 3, "disagree": 0}}, "PBE0-D3(BJ) against ωB97M-V": {"on_each_member's_sign": {"agree": 3, "disagree": 0}, "on_each_pair's_order": {"agree": 3, "disagree": 0}, "mean_difference": 0.0, "mean_absolute_difference_as_percent_of_the_mean_size": 4.5, "mean_absolute_difference_in_changes_between_members_as_percent_of_their_mean_size": 6.0}, "r²SCAN-D4 against ωB97M-V": {"on_each_member's_sign": {"agree": 3, "disagree": 0}, "on_each_pair's_order": {"agree": 3, "disagree": 0}, "mean_difference": 0.103, "mean_absolute_difference_as_percent_of_the_mean_size": 11.6, "mean_absolute_difference_in_changes_between_members_as_percent_of_their_mean_size": 11.3}, "B2GP-PLYP-D3(BJ) against ωB97M-V": {"on_each_member's_sign": {"agree": 3, "disagree": 0}, "on_each_pair's_order": {"agree": 3, "disagree": 0}, "mean_difference": -0.0267, "mean_absolute_difference_as_percent_of_the_mean_size": 14.9, "mean_absolute_difference_in_changes_between_members_as_percent_of_their_mean_size": 17.3}}}, {"quantity": "the peak of the total cross section for ionisation by electrons, in Å²", "methods_and_checks": ["The binary-encounter-Bethe (BEB) model, on PySCF's Hartree–Fock orbitals with its threshold moved to DFT's ionisation energy, or on G₀W₀'s levels from ωB97X-D3(BJ). Both have core potentials beyond Ne. On 1 measured peak cross section of a transition metal's compound, BEB on Hartree–Fock's levels is off by 0.30 Å² (2.0%), but that is too few to judge."], "members": [{"member": "Rh(EtCp)(cod) (L = cod, 1,5-cyclooctadiene)", "BEB on Hartree–Fock's levels": 40.6, "BEB on G₀W₀'s levels": 48.5}, {"member": "Rh(EtCp)(C2H4) (L = C2H4, ethylene)", "BEB on Hartree–Fock's levels": 27.1, "BEB on G₀W₀'s levels": 32.0}, {"member": "Rh(EtCp)(CO) (L = CO, carbonyl)", "note": "The triplet of Rh(EtCp)(CO) lies too close to its singlet to be sure of its spin.", "BEB on Hartree–Fock's levels": 24.0, "BEB on G₀W₀'s levels": 28.4}], "agreement": {"BEB on G₀W₀'s levels against BEB on Hartree–Fock's levels": {"on_each_member's_sign": {"agree": 3, "disagree": 0}, "on_each_pair's_order": {"agree": 3, "disagree": 0}, "mean_difference": 5.73, "mean_absolute_difference_as_percent_of_the_mean_size": 18.8, "mean_absolute_difference_in_changes_between_members_as_percent_of_their_mean_size": 21.1}}}, {"quantity": "the mean static electronic polarisability, in Å³", "methods_and_checks": ["ωB97M-V without its VV10 term, in PySCF, with all electrons in x2c-TZVPPall and diffuse functions. The polarisability is the electronic part alone, from the dipole in small static fields. The check that follows covers only the members that are marked as within it. On 16 measured polarisabilities (of hydrides, halides, three metallocenes and OsO4), ωB97M-V is off by a mean of 0.31 Å³ (3.6%), which passes the limit of 6% that was set beforehand, as do its trends."], "members": [{"member": "Rh(EtCp)(cod) (L = cod, 1,5-cyclooctadiene)", "ωB97M-V": 29.3}, {"member": "Rh(EtCp)(C2H4) (L = C2H4, ethylene)", "ωB97M-V": 20.5}, {"member": "Rh(EtCp)(CO) (L = CO, carbonyl)", "note": "The triplet of Rh(EtCp)(CO) lies too close to its singlet to be sure of its spin.", "ωB97M-V": 18.8}]}]}